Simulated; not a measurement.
{"film": "amorphous Ga–Zn oxide (Ga:Zn = 2:1)", "defect": "one H in an oxygen vacancy", "method": "Plane-wave PAW DFT in VASP 6.6.1, with the potentials In_d, Ga_d_GW, Zn, O and H, at 450 eV, in a periodic amorphous cell of about 72 metal atoms, made self-consistent at the one k-point (¼, ¼, ¼). Each run begins with a rough one in PBEsol, which in a charged cell gives a BRMIX warning, as it starts from neutral atoms. Every run is a single point at a structure that r²SCAN relaxed in our DFT code, in a cell that a learned potential had quenched. A defect's structure is a minimum from a search about one site. It needn't be the lowest there, nor its charge the stable one. The cell has one defect for about 100 O, and a uniform background cancels any charge. Its O are matched to the perfect film's by the least movement, which also names any vacant site, and a distance from the defect is from the nearest of that site and its H. r²SCAN and LAK are meta-GGAs, and HSE06 is a screened hybrid. A quadrupole coupling, as NMR sees it, is C_Q = eQV_zz/h, where V_zz is the largest principal value in size of the electric field gradient at the nucleus, with the atoms at rest and no spin. η is that tensor's asymmetry, from 0 to 1, and near 1 the sign of C_Q means little. Q is 2.85783 for ²H, −25.58 for ¹⁷O, 772 for ¹¹⁵In, 107 for ⁷¹Ga and 122 for ⁶⁷Zn, in mb (Pyykkö, Mol. Phys. 116, 1328, 2018), the last good to 8%. The cores are frozen, so their polarisation is left out. The atoms described are any H, any hydroxyl's O, the nearest metal to any H on metal and, where electrons are trapped, the nearby metal or pair of metals whose spheres gain most s electrons in r²SCAN. Beside an H, those must also match the metals that hold the electrons in our DFT code. If that leaves no O or no metal, the most changed one is added, which is that within 4 Å whose 1s level the defect moves most, up or down. In, Ga and Zn count as bonded to O within 2.65, 2.35 and 2.5 Å, and to H within 2.45, 2.2 and 2.25, and H to O within 1.3.", "film's_making": "The film is modelled by 8 cubic, periodic and stoichiometric cells of 168 atoms, with no surface and no hydrogen of their own. A learned potential cooled each from a melt, at 10 K/ps from 1,900 to 700 K, at no pressure. r²SCAN relaxed the cells to zero pressure, though a cube keeps a shear stress of about 1 GPa, and aged them: it put a vacancy (neutral, and +2) or a proton at each O, or a hydride beside each metal atom, relaxed, undid that and relaxed again, and kept any form that was over 0.04 eV lower with no O–O or metal–metal bond. A wider search can still find lower ones. A sputtered or ALD film isn't made so, and its structure may differ.", "known_errors": "Against PySCF's r²SCAN with all electrons in 11 small molecules, the gradients at In, Ga and Zn were on average 10 to 12% too small with the usual potentials, and 2 to 4% with semicore ones, which free the next s and p shells. With either they were about 4% too small at O, and 3% too large at H. In four cells of amorphous InGaZnO₄, semicore potentials raised In's by 10%, Ga's by 9% and Zn's by 4%. No value here is corrected for that. In five defects' cells with the usual potentials, a cutoff of 600 eV or four k-points moved an element's in r²SCAN by under 1% on average. No larger cell was tried, and no second code has repeated a film.", "lab_check": "Against seven measured couplings of Zn, Ga and O in crystalline oxides and hydroxides, r²SCAN's median miss was 20%, which misses our bar of 15%, LAK's 20% and HSE06's 18%. r²SCAN's were 20 to 26% too small at three Ga, 43% at the one Zn, and up to 17% too large at three O. With semicore potentials, which we tried afterwards, its median miss was 18%. We found none at In or H, or in a film.", "series": "Quadrupole couplings: single H atoms in oxygen vacancies in amorphous Ga–Zn oxide (Ga:Zn = 2:1)", "cell": {"name": "cell 1, site 96", "atoms_with_no_defect": "Ga48 Zn24 O96", "side_Å": 12.83, "film's_density_g/cm³": 5.08}, "charge": "−1", "hydrogen_is": "H on metal", "metals_about_the_vacant_site_in_the_perfect_film": "Ga2Zn", "atoms_within_4_Å_of_the_defect_or_described_below,_by_their_numbers_in_this_cell,_xyz_in_Å": "the vacant site: 0.08 -0.53 -1.26; H 167: 0.00 0.00 0.00; Ga 12: -0.44 -1.43 -0.49; Zn 53: -0.05 1.50 -0.78; Ga 17: -0.59 -1.50 -2.89; O 141: -0.15 1.87 1.19; O 128: 2.13 -0.14 1.12; O 76: -2.34 -1.49 -0.54; O 102: -0.10 -2.61 0.94; O 79: 2.68 0.32 -2.04; O 158: 0.44 1.95 -2.60; Zn 52: 1.11 1.00 2.46; O 103: -1.22 0.09 -3.76; O 153: 1.03 -1.50 -3.91; Ga 44: 2.92 0.80 -0.26; Ga 3: 2.61 -1.34 -2.92; O 93: -1.77 2.30 -1.39; Ga 24: -1.82 1.91 2.03; O 101: 2.26 2.52 -0.26; O 166: 0.26 -0.60 3.34; Ga 46: 0.67 -2.23 2.61; O 123: 2.78 -2.74 -1.70; Ga 25: -1.54 1.94 -3.21; Zn 48: -3.56 -0.25 0.32; O 121: -1.74 -3.05 -3.14; O 118: -3.01 0.52 2.00; Ga 4: 2.18 1.91 -3.08; Zn 70: 0.47 0.24 -4.89; Ga 26: -2.65 -3.11 -1.36", "about_this_form": ["A wider search in r²SCAN has since found a lower form at this site and charge.", "Its H is bonded as at charge +1, and metals nearby trap the two further electrons. Except in Ga-rich films with no In, such forms nearly always lie over their site's form at +1 in HSE06, even with the Fermi level at the conduction edge."], "nuclei": [{"nucleus": "²H of atom 167", "is": "an H on metal", "neighbours_(and_how_many_O_each_metal_has)": "Ga at 1.58 Å (2 O), Zn at 1.69 Å (3 O); nearest O at 2.22 and 2.42 Å", "C_Q_MHz": {"r²SCAN": 0.091, "LAK": 0.095, "HSE06": 0.093}, "η": {"r²SCAN": 0.24, "LAK": 0.24, "HSE06": 0.24}}, {"nucleus": "¹⁷O of atom 141", "is": "the most changed O within 4 Å", "neighbours_(and_how_many_O_each_metal_has)": "Ga at 1.87 Å (4 O), Zn at 2.00 Å (5 O), Zn at 2.00 Å (3 O), Ga at 2.33 Å (5 O); H at 2.22 Å", "from_the_defect_Å": 2.22, "in_the_perfect_film": "Ga at 1.88 Å (4 O), Ga at 1.89 Å (4 O), Zn at 2.13 Å (5 O)", "moved_from_there_Å": 1.12, "in_the_perfect_film_in_r²SCAN": {"C_Q_MHz": -3.85, "η": 0.73}, "C_Q_MHz": {"r²SCAN": 4.67, "LAK": 4.52, "HSE06": 4.77}, "η": {"r²SCAN": 0.51, "LAK": 0.51, "HSE06": 0.52}}, {"nucleus": "⁷¹Ga of atom 12", "is": "a metal with a share of the trapped electrons", "neighbours": "O at 1.89 and 1.90 Å; H at 1.58 Å; nearest metal Ga at 2.40 Å", "from_the_defect_Å": 1.3, "in_the_perfect_film": "O at 1.85, 1.85, 1.86 and 1.89 Å; nearest metal Zn at 2.94 Å", "moved_from_there_Å": 1.05, "s_electrons_gained_in_r²SCAN": 0.14, "in_the_perfect_film_in_r²SCAN": {"C_Q_MHz": -9.3, "η": 0.72}, "C_Q_MHz": {"r²SCAN": -21.0, "LAK": -21.9, "HSE06": -21.7}, "η": {"r²SCAN": 0.89, "LAK": 0.87, "HSE06": 0.88}}, {"nucleus": "⁷¹Ga of atom 17", "is": "a metal with a share of the trapped electrons", "neighbours": "O at 1.91, 1.92 and 1.94 Å; nearest metal Ga at 2.40 Å", "from_the_defect_Å": 2.02, "in_the_perfect_film": "O at 1.83, 1.86, 1.87 and 1.92 Å; nearest metal Zn at 2.77 Å", "moved_from_there_Å": 0.35, "s_electrons_gained_in_r²SCAN": 0.11, "in_the_perfect_film_in_r²SCAN": {"C_Q_MHz": 14.1, "η": 0.79}, "C_Q_MHz": {"r²SCAN": -18.2, "LAK": -19.4, "HSE06": -19.4}, "η": {"r²SCAN": 0.56, "LAK": 0.54, "HSE06": 0.54}}], "other_atoms_within_4_Å": {"columns": "the atom (and its neighbours), its distance from the defect in Å, C_Q in MHz in the perfect film in r²SCAN, the same here in r²SCAN, LAK and HSE06, and η here in r²SCAN", "rows": ["Zn 53 (3 O and 1 H, was 4 O) 1.69 -10.8 -26.8 -27.2 -27.8 0.94", "O 128 (Ga2Zn) 2.42 4.11 4.31 4.05 4.42 0.06", "O 76 (Ga2Zn) 2.70 5.37 4.95 4.53 5.18 0.44", "O 102 (Ga3) 2.77 6.44 6.28 5.79 6.52 0.27", "O 79 (Ga3) 2.84 6.45 6.09 5.72 6.27 0.40", "O 158 (Ga2Zn, was Ga2Zn2) 2.84 3.67 5.02 4.64 5.16 0.58", "Zn 52 (5 O) 2.88 15.5 -15.2 -15.6 -15.5 0.74", "O 103 (Ga2Zn, was Ga2Zn2) 2.89 -3.94 4.35 4.19 4.45 0.94", "O 153 (Ga2Zn2) 2.98 -2.94 -2.62 -2.55 -2.74 0.57", "Ga 44 (4 O) 3.04 19.6 -14.3 -14.2 -14.9 0.54", "Ga 3 (4 O) 3.14 -5.9 -8.3 -8.3 -8.6 0.12", "O 93 (Ga2Zn) 3.22 5.51 -4.62 -4.36 -4.82 0.97", "Ga 24 (4 O) 3.33 -19.1 -17.5 -17.5 -18.4 0.71", "O 101 (Ga3, was Ga2Zn) 3.40 3.70 4.18 3.94 4.34 0.94", "O 166 (Ga2Zn) 3.40 4.90 5.21 4.88 5.35 0.72", "Ga 46 (4 O) 3.49 -6.0 -9.9 -9.9 -10.3 0.76", "O 123 (Ga3) 3.52 5.63 5.35 4.96 5.59 0.06", "Ga 25 (5 O) 3.54 8.2 -6.2 -6.3 -6.5 0.35", "Zn 48 (4 O) 3.58 14.2 17.2 17.4 17.5 0.44", "O 121 (Ga2Zn2, was Ga2Zn) 3.64 4.28 3.01 2.89 3.11 0.32", "O 118 (GaZn2) 3.65 5.13 5.48 5.11 5.61 0.88", "Ga 4 (4 O) 3.70 20.2 21.6 21.8 22.6 0.93", "Zn 70 (5 O) 3.73 -16.5 25.7 26.2 25.8 0.49", "Ga 26 (4 O) 3.76 14.7 21.8 21.9 22.7 0.85"]}, "run_times": ["r²SCAN ground state, with core levels and field gradients, in VASP, 2 runs (168 atoms): 550 to 617 s each on 16 vCPUs (AMD EPYC, Intel Xeon).", "LAK ground state, with core levels and field gradients, in VASP (168 atoms): 521 s on 16 vCPUs (AMD EPYC).", "HSE06 ground state, with core levels and field gradients, in VASP (168 atoms): 3,523 s on 16 vCPUs (AMD EPYC)."]}